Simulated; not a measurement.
{"formula": "RbTlSnS3", "space_group": "Cmcm", "property": "band gap", "method": {"name": "HSE06, without phonons or spin–orbit coupling, but for the values that name the coupling", "program": "dft", "known_error": "In our tests on 150 semiconductors to which it gave 1 to 4 eV, HSE06 missed the measured gap by 0.3 eV on average, and was up to about 1 eV too narrow in ionic ones."}, "notes": ["HSE06's band edges were sought on its k-mesh, at points where the ground state's bands lie at or near their edges, and where its own levels pointed to a narrower gap. So a place that symmetry doesn't fix is usually taken from those bands, and is only rough.", "The change that spin–orbit coupling makes to the gap is from HSE06 made self-consistent with it.", "Coordinates of k are in the reciprocal axes of the conventional cell."], "structure": {"cell": {"a": 3.916, "b": 23.091, "c": 7.584}, "sites": [["Rb", "4c", 0, 0.168, 0.25], ["Tl", "4c", 0, 0.9964, 0.25], ["Sn", "4c", 0, 0.3567, 0.25], ["S", "4c", 0, 0.7891, 0.25], ["S", "8f", 0, 0.4151, 0.502]], "relaxed_in": "r²SCAN+rVV10", "starting_structure": "a calculated one, made by putting other elements into a structure from the Materials Project or the Crystallography Open Database and relaxing it with the learned potential PET-OMat"}, "values": {"band_gap_eV": 2.07, "gap_type": "indirect", "valence_top_at": "near k = (0.16, 0, 0.28)", "conduction_bottom_at": "zone-boundary point k = (0, 1, 0)", "least_direct_gap_eV": 2.24, "least_direct_gap_at": "zone-boundary point k = (0, 1, 0)", "band_gap_with_spin_orbit_eV": 2.05, "least_direct_gap_with_spin_orbit_eV": 2.23}, "ground_state": {"method": "r²SCAN+rVV10", "program": "dft", "energy_above_hull_meV_per_atom": 21, "band_gap_eV": 1.58, "band_gap_with_spin_orbit_eV": 1.56, "magnetic_order": "none"}, "notes_on_the_results": {"notes": ["The remaining notes are on the crystal's structure and ground state.", "The crystal's relaxation began in space group C2/m with 12 atoms in the primitive cell, and ended within 0.03 Å of the higher symmetry of space group Cmcm."]}, "run_times": {"this_property": ["HSE06 single point with band energies, 2 runs (12 atoms): 18 s (15 k-points, bands at 2 k-points) and 22 s (36 k-points, bands at 5 k-points) on 16 vCPUs (Intel Xeon).", "HSE06+SOC single point with band energies (12 atoms, 15 k-points, bands at 2 k-points): 1.7 min on 16 vCPUs (Intel Xeon).", "Together these used 38 vCPU-minutes."]}}